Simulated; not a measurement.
{"formula": "HfNbO4", "space_group": "P2_1/c", "property": "magnetic moments under pressure", "method": {"name": "r²SCAN, from cells of slightly less and more volume with the shape and atoms relaxed, at 0 K", "program": "dft", "known_error": "In our tests of r²SCAN on three strongly magnetic metals, the net moment's fall with pressure was within 12% of the measured one in two of them, but three times too small in YFe₂, and in 29 crystals whose d ln m/d ln V was 1 or more, another meta-GGA found no magnetic order in half, and typically differed by a factor of two in the rest."}, "notes": ["The values leave out spin–orbit coupling.", "The remaining notes are on the crystal's structure and ground state.", "Without a U, r²SCAN can turn an insulating oxide or halide with moments into a metal.", "r²SCAN can give a metal moments that are too large, or that the real one lacks, and can choose the wrong order."], "values": {"log_moment_slope_with_log_volume": 0.29, "hydrostatic_bulk_modulus_GPa": 234}, "structure": {"cell": {"a": 5.768, "b": 4.784, "c": 5.791, "beta": 112.54}, "sites": [["Hf", "2a", 0, 0, 0], ["Nb", "2d", 0.5, 0, 0.5], ["O", "4e", 0.1505, 0.1946, 0.346], ["O", "4e", 0.3512, 0.7058, 0.6484]], "relaxed_in": "r²SCAN", "starting_structure": "a calculated one from the Alexandria database"}, "ground_state": {"method": "r²SCAN", "program": "dft", "energy_above_hull_meV_per_atom": 88, "magnetic_order": "antiferromagnetic"}, "notes_on_the_results": {"notes": ["With 2% less and more volume (steps of 0.02 in ln V), and the shape and atoms relaxed, in the same magnetic order, the pressure changes by +4.87 and −4.48 GPa, which is a bulk modulus of 234 GPa. Each 1% of volume changes a by 0.33%, b by 0.40% and c by 0.31%, and the angles too.", "The integral of the spin density's size, which is 0.17 μB per atom, changes by −0.58% when squeezed and by +0.57% when stretched, so d ln m/d ln V is 0.29."]}, "run_times": {"this_property": ["r²SCAN relaxation in a fixed cell, 7 runs (24 atoms, 324 k-points, spin-polarised): from 92 s (2 steps) to 3.6 min (3 steps) on 16 vCPUs, summing to 19 min."]}}